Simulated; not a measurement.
{"material": "amorphous Hf₅₂Ti₄₈ oxide", "family": "amorphous high-κ oxides", "design": {"base": "Hf", "second": "Ti", "second_percent": 48, "third": null, "third_percent": 0, "fourth": null, "fourth_percent": 0, "nitrogen": 0}, "nominal_atomic_percent": {"Hf": 17.33, "O": 66.67, "Ti": 16.0}, "method": "One cell of this glass, which learned potentials quenched from the melt and DFT then relaxed. One cell's values scatter about the glass's. Springs kept the hot anions from pairing. So fast a quench leaves more disorder than a real glass has, and the composition may really crystallise or unmix. VASP then calculated the cells in r²SCAN+rVV10 at one k-point, without spin. A cell counts as relaxed if no force is over 0.15 eV/Å. A learned potential proposes how the ions follow a strain or a field, and directions in which it slides are pinned. That can leave one cell's modulus a fifth too high. The moduli are Voigt's averages, an upper bound. Neighbours are counted within 1.32 times the cation's usual distance to its three nearest anions, and their means are over the cations. The mean bond length averages each kind of bond's median. The formation energy is from the elements' crystals and molecules, whose runs had their own cutoff and k-meshes, with no correction. The electrons' responses are plain r²SCAN's. The spectrum is of independent electrons on a finer mesh, with the empty bands raised by HSE06's shift. Tauc's line is fitted where α is 30,000 to 200,000 per cm, and no gap is given where it ends well below the cells' lowest transitions. The index is at 633 nm, from ε∞ in a finite field, with that spectrum's dispersion.", "check_against_measurements": {"summary": "Against measurements on dense films and bulk glasses of oxides and oxynitrides, this method's mean error, and its root-mean-square error in a change, were: density 1% low and 5% (45 cases); Young's modulus 18% low and 21% (29 cases); index 1% high and 3% (34 cases); dielectric constant κ 3% low and 37% (76 cases); Tauc gap 13% low and 23% (31 cases, and 1 with no value). Over amorphous materials of all sorts, they were 1% high and 2% for 50 bond lengths, and 1% high and 13% for 53 coordination numbers. No formation energy or thermal conductivity was compared.", "properties": {"density": {"bar": "met", "least_change_taken_as_resolved": "12%"}, "Young's modulus": {"bar": "missed, with an error in a change of 21% (23% among films), against a bar of 11% and 64% for predicting no change", "least_change_taken_as_resolved": "26%"}, "refractive index": {"bar": "missed, with an error in a change of 4.1% among films, against a bar of 3.5% and 19% for predicting no change", "least_change_taken_as_resolved": "7%"}, "dielectric constant κ": {"bar": "missed, with an error in a change of 37% (45% among films), against a bar of 15% and 90% for predicting no change", "least_change_taken_as_resolved": "57%"}, "Tauc gap": {"bar": "missed, with an error in a change of 23%, against a bar of 9% and 39% for predicting no change", "least_change_taken_as_resolved": "26%"}, "mean bond length": {"bar": "missed, with an error in a change of 2.7% among films, against a bar of 2% and 22% for predicting no change", "least_change_taken_as_resolved": "4%"}, "mean coordination number": {"bar": "missed, with an error in a change of 13% (15% among films), against a bar of 10% and 69% for predicting no change", "least_change_taken_as_resolved": "17%"}}}, "atoms_in_the_cell": {"Hf": 17, "O": 66, "Ti": 16}, "density_g_per_cm3": 7.189, "mean_coordination": 6.242, "mean_bond_length_angstrom": 2.05, "formation_energy_ev_per_atom": -3.508, "static_dielectric_constant": 27.897, "refractive_index": 2.296, "tauc_gap_ev": 4.143, "electronic_dielectric_constant": 5.029, "hse06_gap_between_levels_at_gamma_ev": 4.195, "failures": ["It gave no elastic constants. They came out unstable, which this method's noise can cause."], "structure_from_the_learned_potential": {"cubic_cell_side_angstrom": 10.416, "positions_angstrom": {"Hf": [[0.789, 6.166, 10.388], [6.044, 3.713, 9.405], [4.415, 0.128, 4.889], [6.098, 8.491, 7.359], [6.817, 1.185, 2.718], [9.116, 3.179, 4.503], [3.246, 7.513, 4.08], [5.728, 5.163, 6.183], [8.386, 8.425, 1.64], [3.807, 6.013, 0.488], [4.179, 3.95, 3.618], [8.938, 3.596, 0.794], [3.011, 7.786, 7.76], [1.64, 3.058, 9.076], [3.101, 0.761, 1.648], [7.841, 0.684, 9.782], [4.115, 0.859, 8.924]], "O": [[5.709, 1.709, 9.759], [6.119, 4.812, 4.194], [9.517, 7.825, 5.31], [6.22, 1.28, 4.874], [4.864, 0.32, 2.827], [9.805, 10.031, 6.51], [0.078, 4.896, 1.639], [6.853, 0.156, 7.93], [1.401, 9.091, 7.732], [4.756, 5.253, 2.111], [1.697, 6.884, 6.376], [2.113, 6.775, 1.636], [6.002, 9.215, 5.533], [8.096, 2.804, 9.246], [2.636, 1.535, 10.177], [9.737, 0.692, 8.81], [7.513, 6.772, 2.924], [2.236, 4.477, 0.311], [2.11, 4.746, 3.254], [4.848, 6.828, 7.246], [6.272, 3.233, 7.343], [1.934, 3.933, 6.078], [6.714, 9.911, 0.99], [5.059, 8.048, 3.239], [5.059, 7.577, 0.547], [10.164, 7.482, 9.194], [1.22, 9.265, 0.219], [0.135, 2.732, 2.945], [4.146, 10.098, 0.275], [6.996, 4.4, 0.651], [4.656, 5.026, 9.477], [3.112, 2.695, 2.237], [6.978, 6.854, 5.698], [10.109, 5.218, 4.569], [7.801, 7.966, 8.075], [9.515, 5.723, 7.198], [1.222, 7.575, 3.838], [3.353, 8.854, 5.513], [7.395, 9.372, 3.281], [7.947, 4.4, 5.78], [4.561, 1.021, 6.805], [8.058, 1.722, 1.125], [2.584, 7.073, 9.531], [8.285, 4.003, 2.776], [4.064, 5.914, 4.821], [8.951, 9.486, 10.392], [5.765, 2.87, 2.691], [7.2, 5.223, 8.278], [1.094, 10.047, 4.625], [2.946, 9.151, 2.49], [3.147, 1.646, 4.711], [9.466, 5.079, 9.812], [10.192, 7.344, 1.587], [8.576, 1.358, 3.752], [4.366, 9.247, 8.231], [1.474, 5.092, 8.501], [9.856, 9.524, 2.68], [1.684, 1.528, 7.489], [8.412, 2.103, 6.534], [0.162, 1.946, 5.228], [4.469, 3.62, 5.664], [0.365, 2.752, 0.268], [3.596, 2.868, 8.258], [10.29, 3.284, 7.737], [1.22, 0.603, 2.13], [7.719, 7.088, 0.26]], "Ti": [[1.421, 3.393, 1.787], [6.567, 1.515, 6.641], [5.095, 9.066, 1.446], [0.966, 5.237, 6.813], [0.111, 9.347, 9.244], [0.747, 5.924, 3.057], [8.803, 6.244, 5.601], [10.277, 1.323, 6.991], [8.37, 6.597, 9.14], [6.643, 8.02, 4.137], [3.098, 2.535, 6.37], [1.098, 8.796, 2.04], [8.498, 3.834, 7.645], [0.047, 0.753, 3.569], [6.713, 5.012, 2.498], [0.588, 8.845, 5.864]]}}, "structure_relaxed_by_dft": {"cubic_cell_side_angstrom": 10.39, "positions_angstrom": {"Hf": [[0.797, 6.155, 10.366], [6.02, 3.687, 9.384], [4.381, 0.101, 4.862], [6.076, 8.459, 7.338], [6.804, 1.177, 2.705], [9.087, 3.19, 4.505], [3.257, 7.444, 3.994], [5.682, 5.153, 6.166], [8.385, 8.413, 1.649], [3.8, 6.001, 0.478], [4.172, 3.923, 3.608], [8.92, 3.584, 0.804], [2.992, 7.758, 7.717], [1.641, 3.046, 9.039], [3.101, 0.754, 1.622], [7.82, 0.681, 9.757], [4.121, 0.836, 8.89]], "O": [[5.71, 1.686, 9.755], [6.101, 4.824, 4.185], [9.455, 7.812, 5.256], [6.195, 1.265, 4.841], [4.856, 0.325, 2.795], [9.755, 10.02, 6.424], [0.086, 4.888, 1.64], [6.811, 0.154, 7.908], [1.38, 9.086, 7.695], [4.727, 5.257, 2.124], [1.635, 6.87, 6.389], [2.137, 6.763, 1.67], [5.984, 9.209, 5.52], [8.081, 2.798, 9.227], [2.638, 1.524, 10.139], [9.715, 0.678, 8.765], [7.538, 6.765, 2.972], [2.23, 4.467, 0.322], [2.117, 4.731, 3.265], [4.82, 6.801, 7.253], [6.257, 3.22, 7.331], [1.948, 3.932, 6.072], [6.717, 9.884, 0.943], [5.072, 8.033, 3.228], [5.07, 7.55, 0.531], [10.145, 7.466, 9.182], [1.241, 9.248, 0.244], [0.109, 2.747, 2.931], [4.153, 10.052, 0.256], [6.974, 4.379, 0.661], [4.633, 5.003, 9.445], [3.117, 2.689, 2.213], [6.935, 6.859, 5.734], [10.095, 5.193, 4.593], [7.767, 7.963, 8.107], [9.457, 5.729, 7.198], [1.214, 7.553, 3.845], [3.35, 8.773, 5.464], [7.355, 9.378, 3.251], [7.905, 4.4, 5.776], [4.532, 1.001, 6.763], [8.057, 1.713, 1.128], [2.573, 7.05, 9.507], [8.266, 4.014, 2.783], [4.059, 5.892, 4.85], [8.948, 9.468, 10.369], [5.764, 2.879, 2.689], [7.181, 5.199, 8.296], [1.105, 10.013, 4.588], [2.946, 9.137, 2.489], [3.135, 1.64, 4.671], [9.451, 5.062, 9.782], [10.184, 7.33, 1.592], [8.551, 1.372, 3.748], [4.338, 9.219, 8.19], [1.46, 5.072, 8.488], [9.832, 9.522, 2.67], [1.667, 1.533, 7.457], [8.388, 2.103, 6.514], [0.175, 1.956, 5.2], [4.466, 3.585, 5.644], [0.368, 2.743, 0.254], [3.602, 2.84, 8.235], [10.261, 3.293, 7.688], [1.227, 0.647, 2.139], [7.718, 7.048, 0.307]], "Ti": [[1.422, 3.37, 1.776], [6.55, 1.507, 6.607], [5.109, 9.04, 1.426], [0.938, 5.206, 6.798], [0.128, 9.322, 9.238], [0.743, 5.898, 3.067], [8.756, 6.231, 5.59], [10.229, 1.309, 6.963], [8.35, 6.583, 9.139], [6.646, 8.019, 4.146], [3.086, 2.506, 6.339], [1.096, 8.787, 2.063], [8.468, 3.845, 7.643], [0.044, 0.786, 3.566], [6.697, 5.008, 2.492], [0.578, 8.809, 5.814]]}}, "run_times": ["melt and quench on the learned potential PET-MAD-S 1.6 (with VASP's single points, to correct its pressure), 6 runs (99 to 102 atoms): 5,381 to 8,216 s each on 4 vCPUs (AMD EPYC, Intel Xeon).", "r²SCAN+rVV10 relaxation in VASP, 6 runs (99 to 102 atoms): 677 to 2,479 s each on 16 vCPUs (AMD EPYC, Intel Xeon).", "r²SCAN response to a field in VASP, 4 runs (99 to 102 atoms): 1,191 to 2,645 s each on 16 vCPUs (AMD EPYC, Intel Xeon).", "r²SCAN+rVV10 force constants in VASP, 4 runs (99 to 102 atoms): 736 to 1,477 s each on 16 vCPUs (AMD EPYC, Intel Xeon).", "r²SCAN+rVV10 elastic constants in VASP, 5 runs (99 to 102 atoms): 1,057 to 3,482 s each on 16 vCPUs (AMD EPYC, Intel Xeon).", "HSE06 levels in VASP, 4 runs (99 to 102 atoms): 212 to 392 s each on 16 vCPUs (AMD EPYC, Intel Xeon).", "r²SCAN optical spectrum in VASP, 4 runs (99 to 102 atoms): 498 to 1,059 s each on 16 vCPUs (AMD EPYC, Intel Xeon).", "r²SCAN+rVV10 elastic constants in VASP, with no result: 1,306 s on 16 vCPUs (AMD EPYC)."]}